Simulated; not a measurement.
{"series": "Hf in the voids of amorphous diborides", "what_changes": "the metal", "about": "These values are gathered from the members' own records, and the series may have further members that aren't given here. A pair of members is compared in the methods that have both. The methods disagree on it if two put it in opposite orders, each by more than any stated margin, and it's otherwise too close to tell if one is within that margin. Signs are counted likewise. A percentage is null where the mean size is within the margin. Agreement between methods doesn't show that they're right.", "quantities": [{"quantity": "the mean solution energy of an extra atom that was put into a void, against its element, in eV", "methods_and_checks": ["Plane-wave PAW DFT, on paths that a learned potential proposed, in cells of 100 to 120 atoms that learned potentials quenched. The other methods are single points on them, and PBEsol's and RPBE's are scaled to their own volumes. This missed its check. It rests on three loose measurements of Cu's activation energy, with a mark of 25% on average. The last probably includes the energy of solution, and our mean top over the element is 58% under it. We found no value that we could use for amorphous Ta–N, Ta–Si–N, Ti–Si–N, W–N or a carbide. In 32 scored cases in metallic glasses the same barrier was on average 53% off, and too low in all. So these single hops' barriers and rates shouldn't be taken for those of long-range diffusion. No solution energy was checked. Sites differ, so in nitrides and carbides a case's mean solution energy has a standard error of about 0.24 eV (34% of its typical size), and its mean barrier one of 0.23 eV (18%). In other hosts those are 0.16 eV (26%) and 0.18 eV (16%)."], "members": [{"member": "amorphous TiB₂", "note": "In 2 of 6 places it took a host atom's site. Its record has doubts on 4 of 6 places.", "PBEsol": -1.4, "RPBE": -1.0}, {"member": "amorphous ZrB₂", "note": "In 3 of 6 places it took a host atom's site. Its record has doubts on 1 of 6 places.", "r²SCAN": 0.02, "PBEsol": -0.03, "RPBE": 0.1}, {"member": "amorphous TaB₂", "note": "In 1 of 6 places it took a host atom's site. Its record has doubts on 3 of 6 places.", "PBEsol": -0.85, "RPBE": -0.55}]}, {"quantity": "the mean barrier of the lowest single hop that was found from where it came to rest, in eV", "methods_and_checks": ["Plane-wave PAW DFT, on paths that a learned potential proposed, in cells of 100 to 120 atoms that learned potentials quenched. The other methods are single points on them, and PBEsol's and RPBE's are scaled to their own volumes. This missed its check. It rests on three loose measurements of Cu's activation energy, with a mark of 25% on average. The last probably includes the energy of solution, and our mean top over the element is 58% under it. We found no value that we could use for amorphous Ta–N, Ta–Si–N, Ti–Si–N, W–N or a carbide. In 32 scored cases in metallic glasses the same barrier was on average 53% off, and too low in all. So these single hops' barriers and rates shouldn't be taken for those of long-range diffusion. No solution energy was checked. Sites differ, so in nitrides and carbides a case's mean solution energy has a standard error of about 0.24 eV (34% of its typical size), and its mean barrier one of 0.23 eV (18%). In other hosts those are 0.16 eV (26%) and 0.18 eV (16%)."], "members": [{"member": "amorphous TiB₂", "note": "5 of 6 places gave a value. In 2 of 6 places it took a host atom's site. Its record has doubts on 4 of 6 places.", "r²SCAN": 2.27, "PBEsol": 2.35, "RPBE": 2.16}, {"member": "amorphous ZrB₂", "note": "In 3 of 6 places it took a host atom's site. Its record has doubts on 1 of 6 places.", "PBEsol": 3.81, "RPBE": 3.56}, {"member": "amorphous TaB₂", "note": "In 1 of 6 places it took a host atom's site. Its record has doubts on 3 of 6 places.", "r²SCAN": 3.22, "PBEsol": 3.19, "RPBE": 3.03}]}, {"quantity": "the mean energy at that hop's top, against the guest's element, in eV", "methods_and_checks": ["Plane-wave PAW DFT, on paths that a learned potential proposed, in cells of 100 to 120 atoms that learned potentials quenched. The other methods are single points on them, and PBEsol's and RPBE's are scaled to their own volumes. This missed its check. It rests on three loose measurements of Cu's activation energy, with a mark of 25% on average. The last probably includes the energy of solution, and our mean top over the element is 58% under it. We found no value that we could use for amorphous Ta–N, Ta–Si–N, Ti–Si–N, W–N or a carbide. In 32 scored cases in metallic glasses the same barrier was on average 53% off, and too low in all. So these single hops' barriers and rates shouldn't be taken for those of long-range diffusion. No solution energy was checked. Sites differ, so in nitrides and carbides a case's mean solution energy has a standard error of about 0.24 eV (34% of its typical size), and its mean barrier one of 0.23 eV (18%). In other hosts those are 0.16 eV (26%) and 0.18 eV (16%)."], "members": [{"member": "amorphous TiB₂", "note": "5 of 6 places gave a value. In 2 of 6 places it took a host atom's site. Its record has doubts on 4 of 6 places.", "r²SCAN": 1.93, "PBEsol": 1.73, "RPBE": 1.89}, {"member": "amorphous ZrB₂", "note": "In 3 of 6 places it took a host atom's site. Its record has doubts on 1 of 6 places.", "PBEsol": 3.78, "RPBE": 3.66}, {"member": "amorphous TaB₂", "note": "In 1 of 6 places it took a host atom's site. Its record has doubts on 3 of 6 places.", "r²SCAN": 2.58, "PBEsol": 2.34, "RPBE": 2.48}]}]}